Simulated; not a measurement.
{"formula": "Sr2MgGe2O7", "space_group": "P-42_1m", "property": "Seebeck coefficient against doping and temperature", "of": {"carriers": "holes"}, "method": {"name": "Boltzmann equation at a constant relaxation time, on r²SCAN's bands with spin–orbit coupling", "program": "The DFT code and BoltzTraP2 26.3.1", "known_error": "In our only tests with gaps over 1 eV in r²SCAN, on three oxides and TiCoSb, whose gaps reach 2.2 eV, it fell short of all 14 measured coefficients, typically by a third. Our checks add no k-points between the lines that a note describes, so a value can occasionally be off by several times what they show, above all where many bands cross near an edge, as in a supercell."}, "notes": ["Each mass is that of one parabolic band with as many holes and the same conductivity or Seebeck coefficient.", "The values without an axis are for grains of all orientations side by side.", "While one sign of carrier conducts, the coefficient depends on how the relaxation time changes with energy, and not on its length. The second set of values has scattering in proportion to the density of states, which in doped crystals missed measurements by more, nearly always falling short, and sometimes had the wrong sign.", "Doping only moves the Fermi level in the static crystal's bands, which is crude at 10²¹ per cm³. Phonon drag and polarons are left out, and whether the crystal can be so doped or so heated isn't calculated.", "The remaining notes are on the crystal's structure and ground state.", "The gap in r²SCAN is typically 20 to 30% too narrow, by our tests."], "caution": "Some of these results are doubtful; see the notes after them.", "structure": {"cell": {"a": 8.175, "c": 5.318}, "sites": [["Sr", "4e", 0.1652, 0.6652, 0.4917], ["Mg", "2a", 0, 0, 0], ["Ge", "4e", 0.3572, 0.8572, 0.0505], ["O", "2c", 0, 0.5, 0.817], ["O", "4e", 0.3615, 0.8615, 0.7261], ["O", "8f", 0.0816, 0.1783, 0.7949]], "relaxed_in": "r²SCAN", "starting_structure": "a calculated one from the Materials Project"}, "values": {"net_doping_per_cm3": [1e+18, 1e+19, 1e+20, 1e+21], "seebeck_coefficient_microvolt_per_K": {"300 K": [829, 630, 432, 235], "600 K": [874, 676, 477, 278], "900 K": [897, 698, 500, 300]}, "seebeck_coefficient_with_scattering_by_density_of_states_microvolt_per_K": {"300 K": [801, 602, 405, 214], "600 K": [871, 673, 474, 277], "900 K": [898, 699, 501, 302]}, "seebeck_coefficient_by_axis_microvolt_per_K": {"a": {"300 K": [null, null, null, null], "600 K": [889, 690, 492, 292], "900 K": [909, 710, 512, 312]}, "c": {"300 K": [818, 620, 421, 224], "600 K": [864, 666, 467, 268], "900 K": [887, 688, 490, 291]}}, "conductivity_over_relaxation_time_1e18_per_ohm_m_s": {"300 K": [0.0028, 0.028, 0.28, 2.7], "600 K": [0.0021, 0.021, 0.21, 2.0], "900 K": [0.0016, 0.016, 0.16, 1.6]}, "conductivity_over_relaxation_time_by_axis_1e18_per_ohm_m_s": {"a": {"300 K": [null, null, null, null], "600 K": [0.0013, 0.013, 0.13, 1.3], "900 K": [0.0011, 0.011, 0.11, 1.1]}, "c": {"300 K": [0.0054, 0.054, 0.53, 5.1], "600 K": [0.0036, 0.036, 0.36, 3.5], "900 K": [0.0027, 0.027, 0.27, 2.6]}}, "fermi_level_below_the_valence_band_top_eV": {"300 K": [-0.19, -0.13, -0.07, -0.01], "600 K": [-0.43, -0.32, -0.2, -0.07], "900 K": [-0.69, -0.51, -0.33, -0.15]}, "conductivity_mass_in_electron_masses": {"300 K": [9.9, 9.9, 9.9, 10], "600 K": [14, 14, 14, 14], "900 K": [17, 17, 18, 18]}, "seebeck_mass_in_electron_masses": {"300 K": [13, 13, 13, 13], "600 K": [9.5, 9.5, 9.5, 9.2], "900 K": [7.6, 7.6, 7.5, 7.3]}, "highest_power_factor_over_relaxation_time_1e10_W_per_m_K2_s": {"300 K": 15, "600 K": 16, "900 K": 14}, "doping_at_that_power_factor_per_cm3": {"300 K": 1e+21, "600 K": 1e+21, "900 K": 1e+21}, "seebeck_coefficient_at_that_power_factor_microvolt_per_K": {"300 K": 235, "600 K": 278, "900 K": 300}, "gap_of_these_bands_eV": 4.38}, "ground_state": {"method": "r²SCAN", "program": "dft", "energy_above_hull_meV_per_atom": 0, "magnetic_order": "none"}, "notes_on_the_results": {"notes": ["The holes are so heavy that they may hop rather than move in bands, which the calculation assumes.", "The bands have a gap of 4.38 eV, against a gap of 4.38 eV without spin–orbit coupling.", "Within 0.3 eV of their top, the valence bands have maxima at Z (one valley), at Z (one valley, shared by 2 bands, 0.02 eV lower), at R (one valley, 0.07 eV lower), at M (one valley, 0.15 eV lower) and further off at other points. Valleys with a barrier of under 15 meV between them count as one. Where two bands cross, the interpolation can make the crossing look like a valley.", "The sums count the calculated bands' states within 1.2 eV of the band edges, with BoltzTraP2's limit on the Fermi function's argument (fd._FD_XMAX) set to 60. For the second set, our script finds the mean squared velocity at each energy in bins of 0.005 meV, on up to eight randomly shifted k-meshes.", "BoltzTraP2 interpolated the bands from 229 k-points that symmetry leaves distinct, and misses further points near the edges by about 1 meV. The crystal's lattice planes lie up to 8.2 Å apart, so each k-point near a band edge was put on a line of 20 across the zone, at right angles to those planes. As a check, the sums were repeated with lines of half as many, with other random shifts. That changes the given tables of Seebeck coefficients and conductivities by 4% or less, with a coefficient's size taken as at least 86 μV/K and at most 500. Any that it changes by over 5%, or doesn't give, is null, as is an axis's coefficient wherever its conductivity is. So is any mass or power factor that rests on one, or itself changes by over 10%, or whose best doping isn't settled.", "The highest power factor is sought among the dopings of 10¹⁷ to 10²¹ per cm³ that give the coefficient the carriers' own sign, and leave the Fermi level within 0.5 eV of the gap. At 300, 600 and 900 K it is still rising at one of those limits."]}, "run_times": {"this_property": ["r²SCAN+SOC single point with band energies, 4 runs (24 atoms, 24 k-points): from 29 s (bands at 5 k-points) to 5.2 min (bands at 189 k-points) on 16 vCPUs, summing to 8.3 min.", "BoltzTraP2, band interpolation and Boltzmann transport, 2 runs (24 atoms, 46 bands): 33 s (125 irreducible k-points) and 37 s (229 irreducible k-points) on 4 vCPUs (AMD EPYC).", "BoltzTraP2, band interpolation and search for valleys (24 atoms, 46 bands, 46 irreducible k-points): 3 s on 4 vCPUs (AMD EPYC).", "Together these used 2.3 vCPU-hours."]}}